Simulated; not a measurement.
{"formula": "K2NaPO4", "space_group": "I-4", "property": "relaxed structure and formation energy", "method": {"name": "r²SCAN", "program": "dft", "known_error": "On oxides and halides in our tests, it missed measured formation enthalpies by 0.07 eV per atom and volumes by 1% on average. Its competing phases and elements may have used any of our builds. Put on one zero, their energies agreed within 0.13 meV per atom in nine of ten, but about one magnetic run in fifty ended in another state."}, "notes": ["A learned potential took the relaxation's first steps, and DFT finished it. No distortion of lower symmetry was looked for, except any that an order of spins or orbitals brings, so the crystal may be unstable against one.", "The hull is built from a list of measured and predicted phases of these elements, in the same method. Most of those were relaxed by a learned potential and then loosely by DFT, which in a few left the potential's cell as it was.", "A label such as K1 counts that element's sites, in the structure's order.", "The formation energy is relative to bcc K, bcc Na, black P (measured enthalpies usually start from red P or else from white P, which lies higher) and O₂ molecules.", "Our list of phases has no other structure of this formula, so none was compared.", "The gap in r²SCAN is typically 20 to 30% too narrow, by our tests."], "structure": {"cell": {"a": 5.919, "c": 7.05}, "sites": [["K", "2a", 0, 0, 0], ["K", "2c", 0, 0.5, 0.25], ["Na", "2b", 0, 0, 0.5], ["P", "2d", 0, 0.5, 0.75], ["O", "8g", 0.1238, 0.3232, 0.6252]], "relaxed_in": "r²SCAN", "before_relaxation": {"source": "a calculated one from the Alexandria database", "space_group": "I-4", "cell": {"a": 5.972, "c": 7.265}, "sites": [["K", "2a", 0, 0, 0], ["K", "2c", 0, 0.5, 0.25], ["Na", "2b", 0, 0, 0.5], ["P", "2d", 0, 0.5, 0.75], ["O", "8g", 0.1249, 0.3236, 0.6279]]}}, "values": {"formation_energy_eV_per_atom": -2.356, "energy_above_hull_meV_per_atom": 31, "cohesive_energy_eV_per_atom": 4.55, "band_gap_eV": 4.86, "gap_is_direct": false, "least_direct_gap_eV": 4.99, "density_g_per_cm3": 2.64, "volume_Å3_per_atom": 15.44, "magnetic_order": "none", "dimensions_of_bonding": 3, "is_polar": false, "nearest_neighbours_Å": {"P–O": 1.55, "Na–O": 2.23, "K–O": 2.61}, "neighbours": {"K1": "4 O at 2.61 Å [KO₄, with angles of 97 and 141°; 4 more O at 3.34 Å]", "K2": "8 O (4 at 2.94 and 4 at 3.06 Å)", "Na": "4 O at 2.23 Å [NaO₄, with angles of 99 and 133°]", "P": "4 O at 1.55 Å", "O": "1 P at 1.55 Å, 1 Na at 2.23 Å and 3 K (1 at 2.61, 1 at 2.94 and 1 at 3.06 Å)"}, "shortest_distances_of_other_pairs_Å": {"K–K": 3.44, "K–Na": 3.44}, "lowest_mixture_of_other_formulas": [{"formula": "K3PO4", "space_group": "Pnma", "share_of_atoms": 0.5, "formation_energy_eV_per_atom": -2.393, "structure_is_from": "the Materials Project"}, {"formula": "KNa2PO4", "space_group": "I-42m", "share_of_atoms": 0.5, "formation_energy_eV_per_atom": -2.381, "structure_is_from": "OQMD"}], "energy_above_that_mixture_meV_per_atom": 31}, "notes_on_the_results": {"notes": ["Through its 4 O, Na shares corners with 4 P. Through its 4 O, P shares corners with 4 Na. That count leaves out K.", "No moments survive from a start with parallel spins.", "The band gap is indirect, from the zone-boundary point k = (0.5, 0.5, 0) to Γ. The least direct gap lies at Γ. Here k is in the reciprocal axes of the conventional cell."]}, "run_times": {"relaxation_and_ground_state": ["The learned potential PET-MAD, first guess at the structure, which DFT may not use (8 atoms): 12 s on 4 vCPUs (Intel Xeon).", "r²SCAN single point, 2 runs (8 atoms): 12 s (72 k-points, spin-polarised) and 14 s (7×7×7 k-mesh) on 4 vCPUs (Intel Xeon).", "r²SCAN relaxation (8 atoms, 72 k-points, 5 steps): 10 s on 4 vCPUs (Intel Xeon).", "r²SCAN single point with band energies, 2 runs (8 atoms, 72 k-points): 7 s (bands at 23 k-points) and 13 s (bands at 82 k-points) on 4 vCPUs (Intel Xeon).", "Together these used 4.5 vCPU-minutes."]}}